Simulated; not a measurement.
{"formula": "Ag2HgGeS4", "space_group": "I-42m", "property": "self-trapping of a carrier as a small polaron", "of": {"carrier": "hole"}, "method": {"name": "r²SCAN supercell at one k-point, searched from several distortions in PBEsol, with the carrier's self-interaction avoided by taking its energy from an orbital of the distorted, neutral cell and its forces from a run with a twentieth of it", "program": "VASP 6.6.1, with our DFT code for the permittivities", "known_error": "In 34 cases in oxides and halides, of which only three were free holes, it agreed with measurement on whether a carrier traps itself."}, "notes": ["A starting distortion around a single atom was calculated for S and Ag, and for no other element.", "The values leave out spin–orbit coupling.", "The remaining notes are on the crystal's structure and ground state.", "r²SCAN puts Cu's and Ag's filled d levels too high, so such a compound's gap is typically 0.6 to 1.1 eV too narrow, and can close."], "structure": {"cell": {"a": 5.627, "c": 11.701}, "sites": [["Ag", "4d", 0, 0.5, 0.25], ["Hg", "2a", 0, 0, 0], ["Ge", "2b", 0, 0, 0.5], ["S", "8i", 0.2232, 0.2232, 0.3837]], "relaxed_in": "r²SCAN", "starting_structure": "a calculated one from the Alexandria database"}, "values": {"trapping_energy_eV": 0.0}, "ground_state": {"method": "r²SCAN", "program": "our DFT code", "energy_above_hull_meV_per_atom": 11, "magnetic_order": "none"}, "notes_on_the_results": {"notes": ["The supercell has 48 atoms, and its images lie 10.6 Å apart. In that cell, at one mean-value k-point, away from Γ, VASP relaxed four starting distortions with PBEsol, in which none bound the hole, and then the likeliest of them with r²SCAN. In r²SCAN, at that k-point, the undistorted cell's highest filled orbital is 53% on S and 42% on Ag, counting only what lies within spheres about the atoms.", "No self-trapped hole was found. From the likeliest starting structure it spread too far to count as localised in both functionals, even when the forces that it exerts on the atoms were artificially increased. So the trapping energy is given as 0. A large polaron, wider than the cell, isn't ruled out.", "The remaining notes are on the crystal's structure and ground state.", "The crystal lies 11 meV per atom above another structure of this formula, one from the Materials Project in space group Pc."]}, "run_times": {"this_property": ["Our DFT code, r²SCAN DFPT permittivity and Born charges with their ground state (8 atoms, 75 k-points): 4.5 min on 4 vCPUs (AMD EPYC).", "Our DFT code, r²SCAN DFPT Γ-point phonons with their ground state (8 atoms, 75 k-points): 8.2 min on 16 vCPUs (AMD EPYC).", "pydefect, finite-size charge corrections: 3 s on 4 vCPUs (AMD EPYC)."]}}